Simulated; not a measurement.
{"formula": "Sc5In3", "space_group": "Cmmm", "property": "magnetic ground state among collinear orders", "method": {"name": "r²SCAN", "program": "dft", "known_error": "On metals with no moment on V to Ni or in an f shell in our tests, it told rightly whether a magnet has a net moment or is an antiferromagnet in 4 of 7, gave moments to 7 of 18 that have no magnetic order, and made weak magnets' moments several times too large. Its competing phases and elements may have used any of our builds. Put on one zero, their energies agreed within 0.13 meV per atom in nine of ten, but about one magnetic run in fifty ended in another state."}, "notes": ["The moments are spins alone, and a site's is that within a sphere whose radius is about 0.4 of its atom's shortest bond.", "A label such as Sc1 counts that element's sites, in the structure's order.", "r²SCAN can give a metal moments that are too large, or that the real one lacks, and can choose the wrong order."], "caution": "Some of these results are doubtful; see the notes after them.", "structure": {"cell": {"a": 7.102, "b": 10.248, "c": 5.051}, "sites": [["Sc", "2a", 0, 0, 0], ["Sc", "4e", 0.25, 0.25, 0], ["Sc", "4h", 0.2732, 0, 0.5], ["In", "2b", 0.5, 0, 0], ["In", "4j", 0, 0.2215, 0.5]], "relaxed_in": "r²SCAN", "starting_structure": "a calculated one from the Alexandria database"}, "values": {"magnetic_order": "antiferromagnetic", "kind_of_order_is_decided_in_this_method": true, "net_moment_μB_per_formula_unit": 0.0, "site_moments_μB": {"Sc1": [0.75, -0.75], "Sc2": [0.38, -0.38], "In1": [0.06, -0.06]}, "list_of_orders": [{"order": "the ground state's order (spins opposed in all of the Sc1–Sc1 pairs at 4.98 Å and all of the Sc2–Sc2 pairs at 4.98 Å)", "energy_meV_per_magnetic_atom": -4.4}, {"order": "parallel spins (0.3 to 0.8 μB on Sc)", "energy_meV_per_magnetic_atom": 0}, {"order": "spins opposed in none of the Sc3–Sc3 pairs at 3.23 Å, none of the Sc1–Sc1 pairs at 4.98 Å and all of the Sc3–Sc3 pairs at 5.10 Å", "energy_meV_per_magnetic_atom": 5.1}]}, "ground_state": {"method": "r²SCAN", "program": "dft", "energy_above_hull_meV_per_atom": 59}, "notes_on_the_results": {"notes": ["By their coarse meshes of k-points, the list's energies can be several meV off.", "The crystal's relaxation moved far from the starting structure.", "Another structure of this formula, one built by analogy with a form of Sc₅Ga₃, in space group P6_3/mcm, lies 18 meV per atom below the crystal.", "Spins are parallel out to 3.55 Å, and opposed in all of the Sc1–Sc1 pairs at 5.05 Å and in all of the Sc2–Sc2 pairs at 5.05 Å. The spins form alternating (001) layers, 5.1 Å apart.", "This is the lowest state found from 26 collinear starts. The list's distances and energies, per magnetic atom, are from rougher runs with fewer k-points, on the structure relaxed from parallel spins. With the two compared states relaxed and with the full k-points, this state lies 8.8 meV per magnetic atom below parallel spins. The list leaves out further states, from +8.2 up. The atoms that count as magnetic here are 3/5 of the Sc."]}}